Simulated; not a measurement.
{"formula": "LaHfRh2", "space_group": "P4/mmm", "property": "relaxed structure and formation energy", "method": {"name": "r²SCAN", "program": "dft", "known_error": "On alloys and other crystals with few anions or none in our tests, it missed measured formation enthalpies by 0.05 eV per atom and volumes by 1.5% on average. Its competing phases and elements may have used any of our builds. Put on one zero, their energies agreed within 0.13 meV per atom in nine of ten, but about one magnetic run in fifty ended in another state."}, "notes": ["A learned potential took the relaxation's first steps, and DFT finished it. No distortion of lower symmetry was looked for, except any that an order of spins or orbitals brings, so the crystal may be unstable against one.", "The values with spin–orbit coupling rest on a further run, with no atom moved. All the others leave it out.", "The hull is built from a list of measured and predicted phases of these elements, in the same method. Most of those were relaxed by a learned potential and then loosely by DFT, which in a few left the potential's cell as it was.", "In our tests the cohesive energies of 22 transition metals missed by 0.4 eV per atom on average, and a compound carries its elements' errors in proportion.", "The states at the Fermi level are averaged over about 0.1 eV.", "The formation energy is relative to double hcp La, hcp Hf and fcc Rh."], "structure": {"cell": {"a": 3.28, "c": 7.366}, "sites": [["La", "1a", 0, 0, 0], ["Hf", "1b", 0, 0, 0.5], ["Rh", "2h", 0.5, 0.5, 0.2967]], "relaxed_in": "r²SCAN", "before_relaxation": {"source": "a calculated one from the Alexandria database", "space_group": "P4/mmm", "cell": {"a": 3.335, "c": 7.225}, "sites": [["La", "1a", 0, 0, 0], ["Hf", "1b", 0, 0, 0.5], ["Rh", "2h", 0.5, 0.5, 0.2937]]}}, "values": {"formation_energy_eV_per_atom": -0.787, "energy_above_hull_meV_per_atom": 92, "cohesive_energy_eV_per_atom": 6.08, "band_gap_eV": 0.0, "states_at_fermi_level_per_eV_per_atom": 0.81, "unenhanced_sommerfeld_coefficient_mJ_per_K2_per_mol_of_atoms": 1.91, "density_g_per_cm3": 10.96, "volume_Å3_per_atom": 19.81, "magnetic_order": "none", "formation_energy_with_spin_orbit_eV_per_atom": -0.789, "band_gap_with_spin_orbit_eV": 0.0, "states_at_fermi_level_with_spin_orbit_per_eV_per_atom": 0.82, "dimensions_of_bonding": 3, "is_polar": false, "nearest_neighbours_Å": {"Hf–Rh": 2.76, "La–Rh": 3.19}, "neighbours": {"La": "8 Rh at 3.19 Å, 4 La at 3.28 Å and 2 Hf at 3.68 Å", "Hf": "8 Rh at 2.76 Å, 4 Hf at 3.28 Å and 2 La at 3.68 Å", "Rh": "4 Hf at 2.76 Å, 5 Rh (1 at 3.00 and 4 at 3.28 Å) and 4 La at 3.19 Å"}, "lowest_mixture_of_other_formulas": [{"formula": "HfRh", "space_group": "Cmcm", "share_of_atoms": 0.5, "formation_energy_eV_per_atom": -0.946, "structure_is_by_analogy": true}, {"formula": "LaRh", "space_group": "P6_3/mmc", "share_of_atoms": 0.5, "formation_energy_eV_per_atom": -0.812, "structure_is_from": "Alexandria"}], "energy_above_that_mixture_meV_per_atom": 92}, "notes_on_the_results": {"notes": ["Another structure of this formula, one built by analogy with a form of HfZrRh₂, in space group Cmcm, lies 41 meV per atom below the crystal. That structure has a formation energy of −0.828 eV per atom and 20.5 Å³ per atom, and is listed with 8 atoms in its primitive cell. On its own mesh of k-points, that structure's gap is zero in r²SCAN.", "No lower state came from starting with parallel or opposed spins."]}, "run_times": {"relaxation_and_ground_state": ["The learned potential PET-MAD, first guess at the structure, which DFT may not use (4 atoms): 11 s on 4 vCPUs (AMD EPYC).", "r²SCAN single point, 11 runs: from 6 s (4 atoms, 384 k-points, light settings) to 25 s (8 atoms, 192 k-points, spin-polarised, light settings) on 4 vCPUs (Intel Xeon), summing to 2.9 min.", "r²SCAN relaxation (4 atoms, 486 k-points, 5 steps): 19 s on 4 vCPUs (Intel Xeon).", "r²SCAN relaxation (4 atoms, 2,700 k-points, 5 steps): 19 s on 16 vCPUs (Intel Xeon).", "r²SCAN single point with band energies (4 atoms, 576 k-points, bands at 234 k-points): 14 s on 4 vCPUs (Intel Xeon).", "r²SCAN single point with density of states (4 atoms, 2,000 k-points): 29 s on 4 vCPUs (Intel Xeon).", "r²SCAN+SOC single point with density of states (4 atoms, 2,000 k-points): 37 s on 16 vCPUs (Intel Xeon).", "Together these used 31 vCPU-minutes."]}}